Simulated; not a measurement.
{"formula": "CrPd5Au6", "space_group": "Immm", "property": "altermagnetism and spin splitting", "method": {"name": "r²SCAN", "program": "dft", "known_error": "Its classing of a given order agreed with a second analysis for all 137 antiferromagnets in our tests, so it is as sure as the calculated order and structure."}, "notes": ["The values leave out spin–orbit coupling.", "The remaining notes are on the crystal's structure and ground state.", "r²SCAN puts the magnetic metals Cr, Fe and Co too low in energy beside many of their compounds, so one that has been made can seem unstable, most of all where that element is among its competing phases.", "r²SCAN can give a metal moments that are too large, or that the real one lacks, and can choose the wrong order."], "values": {"is_altermagnet": false, "largest_spin_moment_within_a_sphere_μB": 3.68}, "structure": {"cell": {"a": 4.038, "b": 7.922, "c": 12.128}, "sites": [["Cr", "2a", 0, 0, 0], ["Pd", "2d", 0.5, 0, 0.5], ["Pd", "4i", 0, 0, 0.3322], ["Pd", "4j", 0.5, 0, 0.162], ["Au", "4h", 0, 0.2486, 0.5], ["Au", "8l", 0, 0.2506, 0.1667]], "relaxed_in": "r²SCAN", "starting_structure": "a calculated one from the Alexandria database"}, "ground_state": {"method": "r²SCAN", "program": "dft", "energy_above_hull_meV_per_atom": 11, "magnetic_order": "antiferromagnetic"}, "notes_on_the_results": {"notes": ["In the calculated order, spins are opposed in all of the Cr–Cr pairs at 4.04 Å. The real crystal's pattern can be another.", "It isn't an altermagnet, since a translation takes one spin's atoms to the other's, which makes the two spins' bands the same at every k-point. None of the orders that were searched is one."]}}